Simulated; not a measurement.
{"formula": "Y3Ge4", "space_group": "Cmcm", "property": "surface energy and work function", "of": {"face": "(0 1 0)", "termination": "half a plane of Ge, with Y at 0.49 Å beneath it as cut"}, "method": {"name": "r²SCAN on a slab", "program": "dft", "known_error": "In our r²SCAN tests, work functions were 0.2 eV too low on average and up to 0.7 (37 faces of 16 crystals), and five elements' mean surface energies within 21% of measurement; compounds' are untested."}, "notes": ["The surface stress is rough: in our test on one face of a metal, it went from 0.8 to 1.9 N/m with the mesh and the thickness.", "The cut leaves half of one plane on each side, and a face that ends in a whole plane can have very different values.", "The cut breaks 20.6 Y–Ge (2.91 to 3.60 Å), 13.8 Y–Y (3.77 Å) and 6.9 Ge–Ge (2.87 Å) bonds per nm², for the two new faces together.", "The slab is bare and stoichiometric. A learned potential (PET-OMat) chose its cut and starting positions, from which r²SCAN relaxed it. A reconstruction may have been missed, and no other thickness was tried."], "values": {"surface_energy_J_per_m2": 0.93, "work_function_eV": 3.19, "tensile_surface_stress_averaged_over_directions_N_per_m": 0.6, "outer_atoms_move_out_from_slab_middle_A": {"Ge": -0.48}}, "structure": {"cell": {"a": 4.075, "b": 10.672, "c": 14.267}, "sites": [["Y", "4c", 0, 0.0461, 0.25], ["Y", "8f", 0, 0.3309, 0.0965], ["Ge", "4a", 0, 0, 0], ["Ge", "4c", 0, 0.7731, 0.25], ["Ge", "8f", 0, 0.3797, 0.6091]], "relaxed_in": "r²SCAN", "starting_structure": "a calculated one from the Materials Project", "slab": {"atoms": 56, "thickness_A": 10.7, "surface_cell": {"a": 8.15, "b": 14.27, "gamma": 90.0}}}, "ground_state": {"method": "r²SCAN", "program": "dft", "energy_above_hull_meV_per_atom": 0, "magnetic_order": "none"}, "notes_on_the_results": {"notes": ["Another cut of this face gives 1.0 J/m², as the mean of its two sides."]}, "run_times": {"this_property": ["The learned potential PET-OMat, screening and relaxations of candidate slabs, 3 runs (at most 112 atoms): from 43 s (1 face) to 8.3 min (14 faces) on 16 vCPUs (AMD EPYC), summing to 9.9 min.", "r²SCAN relaxation in a fixed cell, 4 runs (cell with vacuum): from 2.3 min (28 atoms, 35 k-points, 7 steps) to 29 min (70 atoms, 12 k-points, 12 steps) on 16 vCPUs, summing to 42 min.", "r²SCAN single point, 8 runs: from 31 s (14 atoms, 728 k-points) to 11 min (70 atoms, 24 k-points, cell with vacuum) on 16 vCPUs (AMD EPYC), summing to 19 min.", "Together these used 19 vCPU-hours.", "These runs were for 4 cuts of its faces together."]}}